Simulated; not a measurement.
{"material": "Ta3B2", "structure_type": "space group P4/mbm", "space_group": "P4/mbm (127)", "method": "Plane-wave PAW DFT, on a perfect, fully ordered crystal. r²SCAN, PBEsol and RPBE each relaxed it at 0 K within its space group, and searched its primitive cell for a lower electronic or magnetic state. Each keeps its own lattice. The main method is r²SCAN, whose lattice and moments any further method takes, with no such search. Spin–orbit coupling is left out unless it's named. The linearised Boltzmann equation was solved with harmonic phonons and their couplings from density-functional perturbation theory. It leaves out thermal expansion, anharmonicity, defects, and scattering by other electrons or by spins. A mean resistivity is that of the mean conductivity. A mean free path is the Fermi surface's ρλ over the resistivity, unless it's weighted by the current.", "lab_check": "This method missed its lab check. At room temperature the main method differed from the measured phonon-limited resistivities of 10 compounds by a factor of 1.6 on average (7 too low). Studies of one compound can differ by 70%. It differed from 16 less certain values, most of which include defects' resistance, by a factor of 1.9 on average (15 too low).", "conventional_cell_by_method": {"r²SCAN": {"a_A": 6.1812, "c_A": 3.287}, "PBEsol": {"a_A": 6.1544, "c_A": 3.2681}, "RPBE": {"a_A": 6.2351, "c_A": 3.3179}}, "primitive_cell_in_r²SCAN": {"vectors_A": [[6.1812, 0.0, 0.0], [0.0, 6.1812, 0.0], [0.0, 0.0, 3.287]], "fractional_sites": [["Ta", 0.0, 0.0, 0.0], ["Ta", 0.5, 0.5, 0.0], ["Ta", 0.1771, 0.6771, 0.5], ["Ta", 0.8229, 0.3229, 0.5], ["Ta", 0.3229, 0.1771, 0.5], ["Ta", 0.6771, 0.8229, 0.5], ["B", 0.3916, 0.8916, 0.0], ["B", 0.6084, 0.1084, 0.0], ["B", 0.1084, 0.3916, 0.0], ["B", 0.8916, 0.6084, 0.0]]}, "by_method": {"r²SCAN": {"resistivity_uohm_cm": {"295 K": {"along a": 11.1, "along c": 6.51, "mean": 8.98}, "373 K": {"along a": 14.7, "along c": 8.66, "mean": 11.9}, "673 K": {"along a": 28.1, "along c": 16.7, "mean": 22.9}}, "at_295_K": {"mean_free_path_nm": {"along a": 16.3, "along c": 17.5}, "current_weighted_mean_free_path_nm": {"along a": 17.7, "along c": 18.3}}, "on_the_0_K_Fermi_surface": {"electron_phonon_coupling": 0.207, "transport_coupling": {"along a": 0.216, "along c": 0.208}, "log_mean_phonon_meV": 26.6, "squared_plasma_energy_eV2": {"along a": 18.7, "along c": 30.8}}}, "PBEsol": {"resistivity_uohm_cm": {"295 K": {"along a": 10.4, "along c": 6.12, "mean": 8.41}, "373 K": {"along a": 13.8, "along c": 8.14, "mean": 11.2}, "673 K": {"along a": 26.5, "along c": 15.8, "mean": 21.6}}, "at_295_K": {"mean_free_path_nm": {"along a": 16.6, "along c": 18.0}, "current_weighted_mean_free_path_nm": {"along a": 18.2, "along c": 18.9}}, "on_the_0_K_Fermi_surface": {"electron_phonon_coupling": 0.196, "transport_coupling": {"along a": 0.2, "along c": 0.192}, "log_mean_phonon_meV": 26.5, "squared_plasma_energy_eV2": {"along a": 19.0, "along c": 30.8}}}, "RPBE": {"resistivity_uohm_cm": {"295 K": {"along a": 12.0, "along c": 7.08, "mean": 9.76}, "373 K": {"along a": 15.9, "along c": 9.39, "mean": 12.9}, "673 K": {"along a": 30.4, "along c": 18.1, "mean": 24.8}}, "at_295_K": {"mean_free_path_nm": {"along a": 15.1, "along c": 16.2}, "current_weighted_mean_free_path_nm": {"along a": 16.4, "along c": 17.0}}, "on_the_0_K_Fermi_surface": {"electron_phonon_coupling": 0.207, "transport_coupling": {"along a": 0.215, "along c": 0.207}, "log_mean_phonon_meV": 25.5, "squared_plasma_energy_eV2": {"along a": 17.3, "along c": 28.4}}}, "r²SCAN with spin–orbit coupling": {"resistivity_uohm_cm": {"295 K": {"along a": 12.0, "along c": 6.81, "mean": 9.57}, "373 K": {"along a": 15.9, "along c": 9.04, "mean": 12.7}, "673 K": {"along a": 30.5, "along c": 17.5, "mean": 24.5}}, "at_295_K": {"mean_free_path_nm": {"along a": 15.7, "along c": 16.8}, "current_weighted_mean_free_path_nm": {"along a": 17.1, "along c": 17.7}}, "on_the_0_K_Fermi_surface": {"electron_phonon_coupling": 0.202, "transport_coupling": {"along a": 0.211, "along c": 0.204}, "log_mean_phonon_meV": 26.7, "squared_plasma_energy_eV2": {"along a": 17.0, "along c": 29.0}}}}, "mean_resistivity_at_295_K": {"range_across_methods_as_percent_of_their_mean": 15.0, "over_copper's_in_the_same_functional": {"r²SCAN": 5.42, "PBEsol": 5.19, "RPBE": 5.23, "r²SCAN with spin–orbit coupling": 5.77}}, "convergence_in_r²SCAN_at_295_K": {"meshes": {"electrons": [9, 9, 16], "phonons": [3, 3, 4], "scattering": [12, 12, 16]}, "compared_with": "only a scattering mesh of half the divisions", "largest_change_of_the_resistivity_along_an_axis_percent": 0.5}, "run_times": ["r²SCAN relaxation of the crystal, with a search for lower electronic states, in the DFT code (10 atoms): 133 s on 32 vCPUs (AMD EPYC 9755).", "PBEsol relaxation of the crystal, with a search for lower electronic states, in the DFT code (10 atoms): 48 s on 32 vCPUs (AMD EPYC).", "RPBE relaxation of the crystal, with a search for lower electronic states, in the DFT code (10 atoms): 80 s on 32 vCPUs (AMD EPYC 9755).", "r²SCAN phonons and phonon-limited resistivity, in the DFT code, 2 runs (10 atoms): 3,308 to 3,970 s each on 32 vCPUs (AMD EPYC 9755, Intel Xeon).", "PBEsol phonons and phonon-limited resistivity, in the DFT code, 2 runs (10 atoms): 1,178 to 3,199 s each on 32 vCPUs (AMD EPYC, Intel Xeon).", "RPBE phonons and phonon-limited resistivity, in the DFT code (10 atoms): 2,257 s on 32 vCPUs (Intel Xeon).", "r²SCAN with spin–orbit coupling phonons and phonon-limited resistivity, in the DFT code, in which at least one calculation stopped for want of memory, 2 runs: 17,464 to 20,038 s each on 32 vCPUs (AMD EPYC).", "r²SCAN with spin–orbit coupling phonons and phonon-limited resistivity, in the DFT code, 2 runs (10 atoms): 506 to 609 s each on one H100.", "RPBE phonons and phonon-limited resistivity, in the DFT code (10 atoms): 105 s on one H100."]}